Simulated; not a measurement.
{"formula": "GaRhO3", "space_group": "R-3", "property": "band gap under pressure", "method": {"name": "r²SCAN, from cells of slightly less and more volume with the shape and atoms relaxed, at 0 K", "program": "dft", "known_error": "In our tests of r²SCAN on nine mostly stiff crystals without moments, the gap's dE/d ln V was on average 1.0 eV from the measured one and its dE/dP 7 meV per GPa, though a soft crystal's error per GPa can be many times that."}, "notes": ["The remaining notes are on the crystal's structure and ground state.", "In our tests on compounds of Rh, Ir, Pd, Pt or Au with oxygen or a halogen, the gap in r²SCAN was typically 30 to 50% narrower than HSE06's, which may itself be too wide."], "values": {"gap_slope_with_pressure_meV_per_GPa": 14.1, "gap_slope_with_log_volume_eV": -3.31, "least_direct_gap_slope_with_log_volume_eV": -3.35, "hydrostatic_bulk_modulus_GPa": 235}, "structure": {"cell": {"a": 5.081, "c": 13.67}, "sites": [["Ga", "6c", 0, 0, 0.1418], ["Rh", "6c", 0, 0, 0.345], ["O", "18f", 0.0027, 0.3031, 0.7531]], "relaxed_in": "r²SCAN", "starting_structure": "a calculated one from the Alexandria database"}, "ground_state": {"method": "r²SCAN", "program": "dft", "energy_above_hull_meV_per_atom": 70, "band_gap_eV": 1.77, "magnetic_order": "none"}, "notes_on_the_results": {"notes": ["With 2% less and more volume (steps of 0.02 in ln V), and the shape and atoms relaxed, the pressure changes by +4.91 and −4.47 GPa, which is a bulk modulus of 235 GPa. Each 1% of volume changes a by 0.29% and c by 0.43%.", "The r²SCAN gap changes by +67 meV when squeezed and by −65 meV when stretched, so dE/d ln V is −3.31 eV and dE/dP is 14.1 meV per GPa.", "The least direct gap changes by +68 meV when squeezed and by −66 meV when stretched, so its dE/d ln V is −3.35 eV and its dE/dP is 14.3 meV per GPa.", "The remaining notes are on the crystal's structure and ground state.", "The crystal lies 70 meV per atom above another structure of this formula, one from our own calculations in space group P6_3/mmc."]}, "run_times": {"this_property": ["r²SCAN relaxation in a fixed cell, 5 runs (10 atoms, 432 k-points): from 5 s (2 steps) to 10 s (4 steps) on 16 vCPUs (AMD EPYC), summing to 39 s.", "r²SCAN single point with band energies, 3 runs (10 atoms, 98 k-points, bands at 45 k-points): 8 s each on 4 vCPUs (AMD EPYC), summing to 24 s.", "Together these used 12 vCPU-minutes."]}}